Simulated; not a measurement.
{"molecule": "Me2SO", "what": "The cross section and rate for the ionisation of dimethyl sulfoxide by electrons, with its polarisability, in the gas", "formula": "C2H6OS", "smiles": "CS(C)=O", "about": "Each species is calculated as one molecule in vacuum, in its lowest form found. Molecules are chosen to fill series, and some have never been made.", "series": ["The ions of sulfides and their oxides, in the gas"], "method": {"structure": "The lowest form found of the neutral, a singlet, from starts that the learned potential OrbMol-v2 proposed. It was relaxed in ωB97X-D3(BJ), in PySCF.", "cross_section": "The binary-encounter-Bethe (BEB) model of Kim and Rudd (Phys. Rev. A 50, 3954), a formula with no fitted constant, on the binding and kinetic energies of Hartree–Fock orbitals from PySCF 2.15.1. Those are in def2-TZVP. The level with the largest share (96%) of the orbital that ωB97X-D3(BJ)'s ion lacks is moved to ωB97M-V's vertical ionisation energy, as is any that lies above that, and the others keep Hartree–Fock's energies, which are often too deep. The rates depend strongly on those levels, so they're rougher than the peak. It's the total over all the ions that a collision gives, but leaves out excitation followed by autoionisation. Orbitals of like energies are listed together. Atoms beyond Ne have that basis uncontracted, and SBKJC core potentials, after Huo and Kim (Chem. Phys. Lett. 319, 576). Ionisation from those cores is left out.", "on_G₀W₀'s_levels": "The same sum, on ωB97X-D3(BJ)'s orbitals in that basis, with their binding energies from PySCF's G₀W₀ (density-fitted, by analytic continuation), and with no level moved. Each estimates a band of the photoelectron spectrum, without spin–orbit coupling, though beyond about 20 eV a real band often breaks up into satellites. Levels that DFT puts deeper than 40 eV only keep DFT's energies, and are marked so. A level's make-up is Löwdin's, in the free atoms' orbitals.", "dipole_and_polarisability": "ωB97M-V without its VV10 term, in PySCF, with all electrons in x2c-TZVPPall and diffuse functions. The polarisability is the electronic part alone, from the dipole in small static fields."}, "checks_against_measurements": ["On 13 measured peak cross sections of main-group molecules (etchants, CO2 and halides of Si, Ga, Ge and Sn), BEB on Hartree–Fock's levels is off by a mean of 1.54 Å² (20.6%), and it misses the limits that were set beforehand (20% in values, 50% in their differences, and 85% of those with the right sign). Its mean signed error is -9.8%, and its largest is 3.71 Å². Its differences between related molecules are 38% off, and 10 of the 11 that are clearly not zero have the right sign. On those 13, BEB on G₀W₀'s levels is off by 22.7%, and misses the limits too. On 7 more (alcohols, oxides of nitrogen and C2H2), which are too few to judge, the two are off by 12.5% and 20.6%, or 16.1% and 19.5% with a rough value for SiMe4.", "The rates, and the cross sections away from the peak, aren't checked.", "On 240 measured photoelectron bands up to 20 eV, of 50 small closed-shell molecules with no metal (matched in order), G₀W₀ is off by a mean of 0.24 eV (1.6%) and at most 1.0 eV, which passes the limit of 3% that was set beforehand. On 58 measured first bands of closed shells, many with heavy atoms, G₀W₀ is off by a mean of 0.15 eV (1.3%) and at most 0.5 eV, which passes the limit of 3% that was set beforehand. Radicals' aren't checked.", "On 16 measured polarisabilities (of hydrides, halides, three metallocenes and OsO4), ωB97M-V is off by a mean of 0.31 Å³ (3.6%), which passes the limit of 6% that was set beforehand, as do its trends. It had no case like this one, so this counts as unchecked."], "vertical_ionisation_energy_eV": {"ωB97M-V": 8.98, "PBE0-D3(BJ)": 8.89, "r²SCAN-D4": 8.83, "B2GP-PLYP-D3(BJ)": 9.09, "CCSD(T)": 9.12}, "Hartree–Fock_orbitals_[binding_eV,kinetic_eV,electrons]": [[10.0, 43.8, 2, "moved to the ionisation energy"], [11.5, 53.0, 2], [14.0, 43.4, 2], [14.8, 31.8, 2], [15.4, 43.6, 2], [15.9, 27.4, 2], [17.0, 29.1, 4], [17.5, 25.0, 2], [22.1, 32.9, 2], [26.6, 34.2, 2], [29.0, 34.6, 2], [36.5, 56.9, 2], [306.4, 435.9, 4], [557.8, 794.5, 2]], "BEB_cross_section_Å²": {"10 eV": 0.142, "12 eV": 0.466, "15 eV": 1.11, "20 eV": 3.04, "30 eV": 6.32, "50 eV": 9.3, "70 eV": 10.1, "100 eV": 9.97, "200 eV": 8.06, "500 eV": 4.79, "1000 eV": 2.91}, "its_peak": {"eV": 80, "Å²": 10.1}, "BEB_rate_coefficient_for_Maxwellian_electrons_m³_per_s": {"kT = 2 eV": {"value": 2.4e-16, "with_the_methods'_highest_and_lowest_ionisation_energies": [2.3e-16, 2.6e-16]}, "kT = 3 eV": {"value": 1.8e-15, "with_the_methods'_highest_and_lowest_ionisation_energies": [1.7e-15, 1.9e-15]}, "kT = 5 eV": {"value": 1.2e-14, "with_the_methods'_highest_and_lowest_ionisation_energies": [1.1e-14, 1.2e-14]}, "kT = 10 eV": {"value": 6.3e-14, "with_the_methods'_highest_and_lowest_ionisation_energies": [6.3e-14, 6.4e-14]}}, "on_G₀W₀'s_levels": {"G₀W₀_levels_[binding_eV,kinetic_eV,electrons,make-up]": [[9.2, 48.8, 2, "55% O 2p, 22% S 3p"], [10.4, 55.8, 2, "73% O 2p"], [12.9, 42.3, 2, "44% O 2p, 28% S 3p"], [13.9, 31.3, 2, "51% C 2p, 29% H 1s"], [14.1, 45.4, 2, "42% O 2p, 23% C 2p"], [15.0, 27.9, 2, "60% C 2p, 36% H 1s"], [15.9, 28.8, 4, "48% C 2p, 23% H 1s"], [16.3, 24.6, 2, "50% C 2p, 25% H 1s"], [19.9, 33.9, 2, "24% S 3s, 22% C 2p"], [23.5, 35.0, 2, "52% C 2s, 34% H 1s"], [25.2, 37.5, 2, "35% C 2s"], [31.0, 53.3, 2, "51% O 2s, 24% S 3s"], [280.3, 435.5, 4, "99% C 1s", "DFT's"], [521.5, 793.8, 2, "100% O 1s", "DFT's"]], "BEB_cross_section_Å²": {"10 eV": 0.101, "12 eV": 0.494, "15 eV": 1.32, "20 eV": 3.68, "30 eV": 7.35, "50 eV": 10.5, "70 eV": 11.3, "100 eV": 11.1, "200 eV": 8.86, "500 eV": 5.23, "1000 eV": 3.17}, "its_peak": {"eV": 77, "Å²": 11.3}, "BEB_rate_coefficient_for_Maxwellian_electrons_m³_per_s": {"kT = 2 eV": 2.6e-16, "kT = 3 eV": 2.1e-15, "kT = 5 eV": 1.4e-14, "kT = 10 eV": 7.3e-14}, "agreement": "Its first level, at 9.17 eV, is 2% above ωB97M-V's vertical ionisation energy. Its peak is 11% above that on Hartree–Fock's levels, and its rate at kT = 3 eV is 15% above theirs."}, "in_ωB97M-V": {"dipole_moment_D": 4.08, "mean_polarisability_Å³": 7.86}, "atoms_in_ωB97X-D3(BJ)_Å": "C 0.000 0.000 0.000; S -1.593 -0.831 -0.056; C -2.596 0.661 -0.053; O -1.716 -1.420 -1.412; H 0.084 0.665 -0.862; H 0.763 -0.776 -0.056; H 0.100 0.552 0.936; H -2.318 1.277 -0.910; H -2.455 1.203 0.885; H -3.634 0.344 -0.145", "run_times": ["ωB97X-D3(BJ) relaxations of a neutral species, with its vibrations, and its single points in four functionals and with spin–orbit coupling, and its ions at that structure, its Hartree–Fock orbitals and its dipole in small fields, in PySCF (10 atoms): 283 s on 4 vCPUs (AMD EPYC).", "ωB97X-D3(BJ) single points of a neutral and its cation, with the neutral's Hartree–Fock orbitals and G0W0 levels, in PySCF (10 atoms): 39 s on 4 vCPUs (AMD EPYC)."]}